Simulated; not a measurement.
{"formula": "CaV2O6", "space_group": "C2/m", "property": "relaxed structure and formation energy", "method": {"name": "r²SCAN", "program": "dft", "known_error": "On oxides and halides in our tests, it missed measured formation enthalpies by 0.07 eV per atom and volumes by 1% on average. Its competing phases and elements may have used any of our builds. Put on one zero, their energies agreed within 0.13 meV per atom in nine of ten, but about one magnetic run in fifty ended in another state."}, "notes": ["A learned potential took the relaxation's first steps, and DFT finished it. No distortion of lower symmetry was looked for, except any that an order of spins or orbitals brings, so the crystal may be unstable against one.", "The hull is built from a list of measured and predicted phases of these elements, in the same method. Most of those were relaxed by a learned potential and then loosely by DFT, which in a few left the potential's cell as it was.", "In our tests the cohesive energies of 22 transition metals missed by 0.4 eV per atom on average, and a compound carries its elements' errors in proportion.", "A label such as O1 counts that element's sites, in the structure's order.", "A crystal with this formula and space group has been made, but this one began from another, predicted structure, and needn't have the same arrangement of atoms.", "The formation energy is relative to fcc Ca, bcc V and O₂ molecules.", "In our tests on thirteen oxides of pentavalent V, the gap in r²SCAN was from 13% narrower than the measured one to 30% wider, and more often wider."], "values": {"formation_energy_eV_per_atom": -2.81, "energy_above_hull_meV_per_atom": 7, "cohesive_energy_eV_per_atom": 5.97, "band_gap_eV": 2.96, "gap_is_direct": false, "least_direct_gap_eV": 3.05, "density_g_per_cm3": 3.57, "volume_Å3_per_atom": 12.31, "magnetic_order": "none", "dimensions_of_bonding": 3, "is_polar": false, "nearest_neighbours_Å": {"V–O": 1.66, "Ca–O": 2.31}, "neighbours": {"Ca": "6 O (2 at 2.31 and 4 at 2.34 Å) [CaO₆ octahedron, angles 80 to 100°]", "V": "5 O (2 at 1.66 to 1.67 and 3 at 1.87 to 2.10 Å, the nearest two 104° apart) [distorted VO₅ square pyramid; 1 more O at 2.49 Å]", "O1": "1 V at 1.66 Å and 1 Ca at 2.31 Å", "O2": "3 V (2 at 1.87 and 1 at 2.10 Å)", "O3": "1 V at 1.67 Å and 2 Ca at 2.34 Å"}, "shortest_distances_of_other_pairs_Å": {"V–V": 3.18, "Ca–V": 3.57, "Ca–Ca": 3.58}, "lowest_mixture_of_other_formulas": [{"formula": "Ca2V2O7", "space_group": "P-1", "share_of_atoms": 0.611, "formation_energy_eV_per_atom": -3.016, "structure_is_from": "the Materials Project"}, {"formula": "V2O5", "space_group": "P4/n", "share_of_atoms": 0.389, "formation_energy_eV_per_atom": -2.478, "structure_is_from": "our own calculations"}], "energy_above_that_mixture_meV_per_atom": -3}, "measured": ["Measured: formation enthalpy -2329.3 kJ/mol (single crystal, 298 K).", "Measured: formation enthalpy -2329.3 kJ/mol, or -2.6824 eV/atom (single crystal, 298 K)."], "structure": {"cell": {"a": 9.358, "b": 3.579, "c": 7.126, "beta": 111.8}, "sites": [["Ca", "2a", 0, 0, 0], ["V", "4i", 0.1883, 0, 0.6384], ["O", "4i", 0.0308, 0, 0.6928], ["O", "4i", 0.3026, 0, 0.4349], ["O", "4i", 0.3318, 0, 0.8645]], "relaxed_in": "r²SCAN", "before_relaxation": {"source": "a calculated one from the Alexandria database", "space_group": "C2/m", "cell": {"a": 9.495, "b": 3.659, "c": 7.197, "beta": 113.23}, "sites": [["Ca", "2a", 0, 0, 0], ["V", "4i", 0.1841, 0, 0.631], ["O", "4i", 0.0265, 0, 0.6899], ["O", "4i", 0.3035, 0, 0.4362], ["O", "4i", 0.3323, 0, 0.8634]]}}, "notes_on_the_results": {"notes": ["Through its 6 O, Ca shares edges with 2 Ca, and corners with 6 V. Through its 5 O, V shares edges with 2 V, and corners with 3 Ca and 2 V (V–O–V 145°).", "The crystal lies 7 meV per atom above another structure of this formula, one from the Materials Project in space group C2/m too but 14% larger in volume. That structure has a formation energy of −2.817 eV per atom and 14.1 Å³ per atom, and is listed with 9 atoms in its primitive cell. On its own mesh of k-points, that structure's gap is 3.2 eV in r²SCAN.", "The V₂O₅ in the mixture lies 12 meV per atom below a measured form, which is in space group Pmmn (COD 2020756).", "The relaxed crystal is itself among the listed phases, one from our own calculations.", "No moments survive from a start with parallel spins.", "The band gap is indirect, from the zone-boundary point k = (0.5, 0.5, 0) to the zone-boundary point k = (1, 0, 0). The least direct gap lies at a point near k = (0.53, 0.35, 0.05). Here k is in the reciprocal axes of the conventional cell."]}, "run_times": {"relaxation_and_ground_state": ["The learned potential PET-OMat, first guess at the structure, which DFT may not use (9 atoms): 8 s on 4 vCPUs (Intel Xeon).", "r²SCAN single point, 2 runs (9 atoms): 9 s (100 k-points, spin-polarised) and 13 s (450 k-points) on 4 vCPUs (AMD EPYC).", "r²SCAN relaxation (9 atoms, 100 k-points, 8 steps): 7 s on 4 vCPUs (AMD EPYC).", "r²SCAN single point with band energies, 3 runs (9 atoms, 100 k-points): from 7 s (bands at 28 k-points) to 14 s (bands at 156 k-points) on 4 vCPUs (AMD EPYC), summing to 28 s.", "Together these used 4.3 vCPU-minutes."]}}